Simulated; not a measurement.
{"formula": "CuCo2(AsO4)2", "space_group": "P-1", "property": "altermagnetism and spin splitting", "method": {"name": "r²SCAN+U (U = 3 eV on Cu and 2.3 eV on Co)", "program": "dft", "known_error": "Its classing of a given order agreed with a second analysis for all 137 antiferromagnets in our tests, so it is as sure as the calculated order and structure."}, "notes": ["In the calculated order, spins are opposed in all of the Co–Co pairs at 3.08 Å and in all of the Co–Cu pairs at 3.41 Å. The real crystal's pattern can be another.", "The remaining notes are on the crystal's structure and ground state.", "In our tests on ten oxides and oxychlorides of divalent Cu, the gap in r²SCAN with a U missed measured ones by 0.4 eV on average, and was from 1.0 too narrow to 0.4 too wide.", "r²SCAN+U can choose the wrong magnetic order, or give one to a crystal that really has none.", "Where Cu is beyond divalent, the gap and the moments can be false: r²SCAN with a U gave both to LaCuO₃, whose films are paramagnetic metals (Wang et al., arXiv:2504.07369, 2025)."], "values": {"is_altermagnet": false, "largest_spin_moment_within_a_sphere_μB": 2.57}, "structure": {"cell": {"a": 5.043, "b": 5.323, "c": 6.671, "alpha": 70.57, "beta": 86.41, "gamma": 68.32}, "sites": [["Cu", "1a", 0, 0, 0], ["Co", "2i", 0.2775, 0.2357, 0.3227], ["As", "2i", 0.3653, 0.3583, 0.7839], ["O", "2i", 0.1401, 0.6919, 0.6605], ["O", "2i", 0.2341, 0.2061, 0.0146], ["O", "2i", 0.3111, 0.6317, 0.1635], ["O", "2i", 0.4042, 0.1527, 0.6281]], "relaxed_in": "r²SCAN+U (U = 3 eV on Cu and 2.3 eV on Co)", "starting_structure": "a calculated one from the Open Quantum Materials Database"}, "ground_state": {"method": "r²SCAN+U", "program": "dft", "energy_above_hull_meV_per_atom": 0, "magnetic_order": "antiferromagnetic"}, "notes_on_the_results": {"notes": ["It isn't an altermagnet, since a translation takes one spin's atoms to the other's, which makes the two spins' bands the same at every k-point. None of the orders that were searched is one."]}}